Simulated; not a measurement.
{"formula": "Ca2Cr2O7", "space_group": "P-1", "property": "band gap and magnetic moments under pressure", "method": {"name": "r²SCAN+U (U = 1 eV on Cr), from cells of slightly less and more volume with the shape and atoms relaxed, at 0 K", "program": "dft", "known_error": "In our tests of r²SCAN on nine mostly stiff crystals without moments, the gap's dE/d ln V was on average 1.0 eV from the measured one and its dE/dP 7 meV per GPa, though a soft crystal's error per GPa can be many times that, and those tests say nothing of a magnet's slopes."}, "notes": ["The remaining notes are on the crystal's structure and ground state.", "r²SCAN+U can choose the wrong magnetic order, or give one to a crystal that really has none."], "caution": "Some of these results are doubtful; see the notes after them.", "values": {"gap_slope_with_pressure_meV_per_GPa": 9.7, "gap_slope_with_log_volume_eV": -0.74, "least_direct_gap_slope_with_log_volume_eV": 0.16, "log_moment_slope_with_log_volume": 0.12, "hydrostatic_bulk_modulus_GPa": 75.6}, "structure": {"cell": {"a": 6.655, "b": 6.903, "c": 6.964, "alpha": 86, "beta": 62.92, "gamma": 83.82}, "sites": [["Ca", "2i", 0.2273, 0.4222, 0.2371], ["Ca", "2i", 0.2418, 0.8399, 0.8256], ["Cr", "2i", 0.2239, 0.934, 0.349], ["Cr", "2i", 0.3055, 0.3375, 0.7309], ["O", "2i", 0.0277, 0.8946, 0.6309], ["O", "2i", 0.1429, 0.1792, 0.9186], ["O", "2i", 0.1575, 0.4502, 0.6074], ["O", "2i", 0.2374, 0.7748, 0.1827], ["O", "2i", 0.3712, 0.5066, 0.8578], ["O", "2i", 0.3919, 0.1198, 0.2517], ["O", "2i", 0.4476, 0.7911, 0.4348]], "relaxed_in": "r²SCAN+U (U = 1 eV on Cr)", "starting_structure": "a guess, made by putting other elements into another crystal's structure, and relaxing or resizing it with learned potentials"}, "ground_state": {"method": "r²SCAN+U", "program": "dft", "energy_above_hull_meV_per_atom": 55, "band_gap_eV": 0.19, "magnetic_order": "ferromagnetic", "kind_of_order_is_decided_in_this_method": false}, "notes_on_the_results": {"notes": ["With 1% less and more volume (steps of 0.01 in ln V), and the shape and atoms relaxed, in the same magnetic order, the pressure changes by +0.77 and −0.75 GPa, which is a bulk modulus of 75.6 GPa. Each 1% of volume changes a by 0.28%, b by 0.41% and c by 0.45%, and the angles too.", "The r²SCAN+U gap changes by +7 meV when squeezed and by −8 meV when stretched, so dE/d ln V is −0.74 eV and dE/dP is 9.7 meV per GPa.", "The least direct gap changes by −2 meV when squeezed and by +2 meV when stretched, so its dE/d ln V is 0.16 eV and its dE/dP is −2.2 meV per GPa.", "The integral of the spin density's size, which is 0.24 μB per atom, changes by −0.13% when squeezed and by +0.12% when stretched, so d ln m/d ln V is 0.12. The net moment doesn't change.", "A slope of under 1 eV in the volume is within the method's error, so even its sign is unsure.", "The remaining notes are on the crystal's structure and ground state.", "The magnetic order is undecided, since the lowest states are too close to rank with confidence.", "The gap depends on the order: in r²SCAN+U and on the same k-points, another state, with opposed spins and no net moment, has a gap that is 0.12 eV wider.", "In our tests on oxides of tetravalent or pentavalent Cr, so narrow a gap in r²SCAN with a U was typically a quarter of HSE06's. So it may be several times too narrow, though the only one that we could set against measurement was too wide."]}, "run_times": {"this_property": ["r²SCAN+U relaxation in a fixed cell, 11 runs (22 atoms, 180 k-points, spin-polarised): from 67 s (2 steps) to 2.4 min (5 steps) on 16 vCPUs (AMD EPYC), summing to 21 min.", "r²SCAN+U single point with band energies, 3 runs (22 atoms, 180 k-points, bands at 261 k-points, spin-polarised): 62 to 77 s each on 16 vCPUs (AMD EPYC), summing to 3.5 min.", "Together these used 6.6 vCPU-hours."]}}